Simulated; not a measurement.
{"property": "how strain changes a hop's barrier", "host": "rutile SnO2", "formula": "SnO2", "defect": "an interstitial Na", "symbol": "Na_i", "method": "Plane-wave PAW DFT, in a supercell of 120 sites with one k-point away from Γ, Gaussian smearing of 0.01 eV and no symmetry, at 0 K and without vibrations, dispersion or spin–orbit coupling. The starts are the lowest form and the highest saddle of the lowest path for long-range travel that a search with elastic bands had found in r²SCAN, without strain and with an older build. r²SCAN relaxed the atoms to 0.005 eV/Å without strain, and to 0.01 at each strain of the series. The saddle, to twice those forces, came from a minimum-mode search that tested its curvature and order once but not its ends, and was mostly followed by relaxations across that mode and our own Newton steps along it. HSE06 and PBEsol each moved the atoms again, without strain. Each method has its own lattice and elastic constants, and its cutoff's middle is 570 eV in r²SCAN, 510 eV in HSE06 and 510 eV in PBEsol. Each relaxed cell was searched for lower electronic states. A strained one starts from the unstrained structure and magnetic order, so another form may come lower under strain. Dipoles come from the stress less the perfect supercell's, averaged over the defect's own symmetry. Charged formation energies have Kumagai and Oba's correction, with r²SCAN's static permittivity and its slope in the strain. Their dipoles take the band edge's own slope, in place of the program's estimated offset. A barrier is a plain difference of energies.", "known_error": "This kind missed its check against measurements. The main methods missed five measured migration volumes, all small, by 93% of their mean size on average. Only one was in a host with a gap, germanium, where r²SCAN has the right sign but over twice the size. No saddle's anisotropy was checked. A migration volume can depend on the supercell's size, mostly in oxides and Ge. In r²SCAN a larger supercell changed 13 of 77 migration volumes by over 10% and 0.5 Å³, with a median of 19% among those. Ten of them were among the 32 in oxides, and two among the five in Ge.", "definitions": "Strain and stress are positive in tension. The conventional cell's a lies along x and its b in the plane of x and y, and tensors are listed as xx, yy, zz, yz, xz and xy. The elastic dipole is minus the formation energy's slope in the strain, with the atoms' chemical potentials fixed. The relaxation volume is that energy's slope in the pressure, where 1 Å³ is 6.24 meV/GPa. It's the crystal's change of volume at a fixed number of sites. An atom's listed neighbours are only its nearest, and may leave out bonds that are over about a tenth longer. A charged defect's values depend on where its electrons go, and have the Fermi level tied to the valence band's top unless they name the conduction band. Where a strain splits either edge, dipoles and slopes take its mean. The barrier is the saddle's energy over the lowest form's, which needn't lie beside it, and leaves out the defect's formation. The migration dipole is the saddle's less the mean over the lowest form's orientations, and a positive migration volume means that pressure raises the barrier. Under biaxial strain the crystal is a film on the named plane with a free face, and under uniaxial stress a bar along the named direction with free sides, both by linear elasticity. Slopes are for the printed orientation under each equivalent plane or direction. The series takes at each sign the one that lowers the energy most, as if the defect could turn, and does so for the form and the saddle separately, so it gives the easiest copy of this hop, which needn't be enough for long-range travel. The barrier's slopes hold only while a strain splits the lowest form's orientations by less than kT.", "notes": ["This charge needn't be the stable one at a given Fermi level.", "Without strain, one such path runs only along one line, or any equivalent one, and the search found none as low that spreads further."], "host_crystal": {"space_group": "P4_2/mnm", "a_b_c_Å": {"r²SCAN": [4.76, 4.76, 3.201], "HSE06": [4.755, 4.755, 3.188], "PBEsol": [4.769, 4.769, 3.212]}, "volume_per_atom_Å3": {"r²SCAN": 12.08, "HSE06": 12.01, "PBEsol": 12.18}, "bulk_modulus_GPa": {"r²SCAN": 203, "HSE06": 206, "PBEsol": 187}, "elastic_constants_in_r²SCAN_GPa": {"C11": 255, "C12": 174, "C13": 152, "C33": 437, "C44": 100, "C66": 205}, "band_gap_eV": {"r²SCAN": 1.78, "HSE06": 2.94, "PBEsol": 0.92}, "gap_under_pressure_meV_per_GPa": {"r²SCAN": 53.5, "HSE06": 55.0, "PBEsol": 53.6}}, "lowest_form": {"charge": 1, "net_spin_μB": 0, "structure_in_r²SCAN": {"point_group_within_0.1_Å": "2/m", "in_words": "One Na lies between the sites, with 2 O at 2.02 Å, 4 O at 2.25 Å and 2 Sn at 2.61 Å.", "nearest_atoms_Å": ["Na 0.00 0.00 0.00", "O -1.13 -1.67 0.00", "O 1.13 1.67 0.00", "O -1.42 0.86 -1.51", "O 1.42 -0.86 1.51", "O 1.42 -0.86 -1.51", "O -1.42 0.86 1.51", "Sn -2.61 -0.06 0.00", "Sn 2.61 0.06 0.00"]}, "Bader_charges_and_volumes_in_r²SCAN": "Na +0.83 e and 5.8 Å³; the perfect host's O -1.31 e and 13.2 Å³; the perfect host's Sn +2.63 e and 9.9 Å³", "elastic_dipole_eV": {"r²SCAN": [9.8, 13.6, 4.1, 0.0, 0.0, 2.7], "HSE06": [10.4, 13.9, 4.0, 0.0, 0.0, 2.7], "PBEsol": [9.2, 12.7, 4.0, 0.0, 0.0, 2.3]}, "relaxation_volume_Å3": {"r²SCAN": 8.2, "HSE06": 8.4, "PBEsol": 8.4}, "relaxation_volume_with_the_Fermi_level_at_the_conduction_band_Å3": {"r²SCAN": 16.7, "HSE06": 17.2, "PBEsol": 17.0}}, "saddle": {"charge": 1, "net_spin_μB": 0, "structure_in_r²SCAN": {"point_group_within_0.1_Å": "-4", "in_words": "One Na lies between the sites, with 4 O at 2.05 Å and 4 Sn at 2.69 Å.", "nearest_atoms_Å": ["Na 0.00 0.00 0.00", "O -1.59 1.04 -0.77", "O -1.04 -1.59 0.77", "O 1.59 -1.04 -0.77", "O 1.04 1.59 0.77", "Sn -2.57 -0.03 0.81", "Sn 0.03 -2.57 -0.81", "Sn 2.57 0.03 0.81", "Sn -0.03 2.57 -0.81"]}, "Bader_charges_and_volumes_in_r²SCAN": "Na +0.83 e and 6.1 Å³", "elastic_dipole_eV": {"r²SCAN": [13.3, 13.3, 4.4, 0.0, 0.0, 0.0], "HSE06": [13.7, 13.7, 4.3, 0.0, 0.0, 0.0], "PBEsol": [12.4, 12.4, 4.3, 0.0, 0.0, 0.0]}, "relaxation_volume_Å3": {"r²SCAN": 9.2, "HSE06": 9.4, "PBEsol": 9.5}, "relaxation_volume_with_the_Fermi_level_at_the_conduction_band_Å3": {"r²SCAN": 17.8, "HSE06": 18.2, "PBEsol": 18.1}}, "hop": {"largest_moves_between_its_ends": "Na by (0.0, 0.0, 1.6) Å", "barrier_eV": {"r²SCAN": 0.26, "HSE06": 0.24, "PBEsol": 0.23}, "migration_dipole_eV": {"r²SCAN": [1.6, 1.6, 0.3, 0.0, 0.0, 0.0], "HSE06": [1.5, 1.5, 0.4, 0.0, 0.0, 0.0], "PBEsol": [1.5, 1.5, 0.3, 0.0, 0.0, 0.0]}, "migration_volume_Å3": {"r²SCAN": 1.1, "HSE06": 1.0, "PBEsol": 1.1}, "slopes_of_the_barrier": {"meV_per_%_of_biaxial_strain": {"(0 0 1)": {"r²SCAN": -29, "HSE06": -28, "PBEsol": -27}}, "meV_per_%_of_strain_under_uniaxial_stress": {"[1 0 0], [0 1 0]": {"r²SCAN": -6, "HSE06": -6, "PBEsol": -5}}}, "classical_rates_with_an_assumed_prefactor_of_1e13_per_s": {"at_400_°C": {"log10_of_hops_per_s": {"r²SCAN": 11.0, "HSE06": 11.2, "PBEsol": 11.2}, "factor_at_1_GPa_of_pressure": {"r²SCAN": 0.89, "HSE06": 0.89, "PBEsol": 0.89}, "range_of_the_methods_in_decades": 0.2}}}, "agreement_of_the_methods": "Each of the defect's volumes and slopes has 3 methods. Of the 6 that aren't close to zero, they agree on every sign, and their range is a median 3% of the largest size.", "series_in_r²SCAN": {"hydrostatic_pressure": {"volume_change_%": [-1.5, 0.0, 1.5], "pressure_GPa": [3.18, 0.0, -2.92], "lowest_form": {"mean_distance_from_Na_to_its_6_nearest_O_Å": [2.16, 2.171, 2.182]}, "saddle": {"mean_distance_from_Na_to_its_4_nearest_O_Å": [2.042, 2.048, 2.055]}, "barrier_eV": [0.283, 0.263, 0.243]}, "biaxial_strain_on_(0 0 1)": {"strain_%": [-2.0, -1.0, 0.0, 1.0, 2.0], "stress_GPa": [-6.9, -3.34, 0.0, 3.11, 6.0], "volume_change_per_unit_strain": 1.31, "lowest_form": {"mean_distance_from_Na_to_its_6_nearest_O_Å": [2.154, 2.162, 2.171, 2.18, 2.19]}, "saddle": {"mean_distance_from_Na_to_its_4_nearest_O_Å": [2.034, 2.041, 2.048, 2.056, 2.066]}, "barrier_eV": [0.326, 0.293, 0.263, 0.234, 0.208]}, "uniaxial_stress_along_[1 0 0]_unless_another_is_named": {"strain_%": [-1.0, 0.0, 1.0], "stress_GPa": [-1.27, 0.0, 1.29], "volume_change_per_unit_strain": 0.26, "lowest_form": {"direction": ["[1 0 0]", null, "[0 1 0]"], "mean_distance_from_Na_to_its_6_nearest_O_Å": [2.166, 2.171, 2.17]}, "saddle": {"mean_distance_from_Na_to_its_4_nearest_O_Å": [2.047, 2.048, 2.05]}, "barrier_eV": [0.299, 0.263, 0.288]}}, "run_times": ["r²SCAN relaxation and search for lower states of the perfect supercell, in the DFT code (120 atoms): 69 s on 8 vCPUs (AMD EPYC).", "r²SCAN relaxation and search for lower states, in the DFT code (121 atoms): 143 s on 8 vCPUs (Intel Xeon).", "r²SCAN relaxations and searches for lower states under strain of the perfect supercell, in the DFT code, 4 runs (120 atoms): 148 to 257 s each on 8 vCPUs (AMD EPYC, Intel Xeon).", "r²SCAN relaxations and searches for lower states under strain, in the DFT code (121 atoms): 811 s on 8 vCPUs (Intel Xeon).", "r²SCAN saddle search and search for lower states, in the DFT code (121 atoms): 429 s on 8 vCPUs (Intel Xeon).", "r²SCAN saddle searches and searches for lower states under strain, in the DFT code (121 atoms): 626 s on 8 vCPUs (AMD EPYC).", "HSE06 relaxation and search for lower states of the perfect supercell, in the DFT code (120 atoms): 27 s on one H200.", "HSE06 relaxation and search for lower states, in the DFT code (121 atoms): 23 s on one H200.", "HSE06 saddle search and search for lower states, in the DFT code (121 atoms): 22 s on one H200.", "PBEsol relaxation and search for lower states of the perfect supercell, in the DFT code (120 atoms): 44 s on 8 vCPUs (AMD EPYC).", "PBEsol relaxation and search for lower states, in the DFT code (121 atoms): 59 s on 8 vCPUs (AMD EPYC).", "PBEsol saddle search and search for lower states, in the DFT code (121 atoms): 54 s on 8 vCPUs (AMD EPYC)."]}